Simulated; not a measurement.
{"formula": "Na5WO6", "space_group": "C2/m", "property": "plasma frequency and Fermi velocity", "method": {"name": "r²SCAN", "program": "The DFT code and BoltzTraP2 26.3.1", "known_error": "In our tests on 28 metals, its plasma frequencies missed the measured ones by 13% in the median and were mostly too high, most of all in the magnets Fe and FeSn, at 1.7 and 2.6 times the measured."}, "notes": ["BoltzTraP2 interpolated the bands from 1161 irreducible k-points. The sums over the Fermi surface are at 300 K, without spin–orbit coupling. The plasma frequency is Drude's, unscreened. All electrons are taken to have one mean free path λ, which isn't calculated. Correlations that make electrons heavier are left out.", "These are the figures of the magnetic order that is given, and can change much with that order.", "The remaining notes are on the crystal's structure and ground state.", "Without a U, r²SCAN can turn an insulating oxide or halide with moments into a metal.", "r²SCAN can give a metal moments that are too large, or that the real one lacks, and can choose the wrong order."], "caution": "The crystal's structure or ground state is in some doubt; see the notes after the results.", "values": {"plasma_frequency_eV": 0.34, "rms_fermi_velocity_1e5_m_per_s": 0.45, "resistivity_times_mean_free_path_1e-16_ohm_m2": 217, "lowest_plasma_frequency_eV": 0.22, "highest_plasma_frequency_eV": 0.45, "resistivity_times_mean_free_path_along_best_axis_1e-16_ohm_m2": 131, "resistivity_times_mean_free_path_along_worst_axis_1e-16_ohm_m2": 412, "spin_polarisation_of_current_percent": -100}, "structure": {"cell": {"a": 5.686, "b": 9.782, "c": 5.604, "beta": 111}, "sites": [["Na", "2a", 0, 0, 0], ["Na", "4g", 0, 0.3224, 0], ["Na", "4h", 0, 0.1689, 0.5], ["W", "2d", 0, 0.5, 0.5], ["O", "4i", 0.2929, 0, 0.7085], ["O", "8j", 0.211, 0.3605, 0.7164]], "relaxed_in": "r²SCAN", "starting_structure": "a calculated one from the Alexandria database"}, "ground_state": {"method": "r²SCAN", "program": "dft", "energy_above_hull_meV_per_atom": 66, "magnetic_order": "ferromagnetic", "kind_of_order_is_decided_in_this_method": false}, "notes_on_the_results": {"notes": ["The plasma frequency is 0.45 eV at 5° from [10−1], 0.29 at 4° from [101] and 0.22 along b, with a root mean square of 0.34.", "The resistivity times λ is 131 × 10⁻¹⁶ Ω m² at 10° from [10−1], 266 at 9° from [101] and 412 along b, with a harmonic mean of 217.", "The mean plasma frequency is 0.01 eV for the majority spin and 0.34 eV for the minority spin, which add in squares. In these sums the two spins have 0.00 and 0.26 states per eV and atom. With one relaxation time, the current's spin polarisation is 100%, in favour of the minority spin.", "The remaining notes are on the crystal's structure and ground state.", "The magnetic order is undecided, since the lowest states are too close to rank with confidence.", "The ground state's Fermi level lies about 0.2 eV below a gap of about 3.7 eV, with 1 hole between them for every 12 atoms."]}, "run_times": {"this_property": ["r²SCAN single point with band energies, 6 runs (12 atoms, 640 k-points, spin-polarised): from 32 s (bands at 581 k-points) to 45 s (bands at 320 k-points) on 16 vCPUs (Intel Xeon), summing to 3.7 min.", "BoltzTraP2, band interpolation and Boltzmann transport, 3 runs (12 atoms, 8 bands): from 4 s (165 irreducible k-points) to 6 s (1,161 irreducible k-points) on 4 vCPUs (AMD EPYC), summing to 14 s.", "Together these used 61 vCPU-minutes."]}}